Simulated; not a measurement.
{"formula": "TlNdMgCl6", "space_group": "P-31c", "property": "refractive index and optical absorption", "method": {"name": "r²SCAN+rVV10 by independent particles, moved to HSE06's gap, without excitons, local fields, phonons or spin–orbit coupling", "program": "our DFT code", "known_error": "We have no test with 4f electrons held in the core, and in our tests on 54 other crystals with direct gaps over 1.2 eV, it missed the refractive index measured below the gap by 3% on average."}, "notes": ["If p, d or f levels of Tl form a band edge, spin–orbit coupling mixes them, which can brighten a weak or forbidden transition, though not one that parity forbids. The 4f electrons of Nd are held in the core, so every transition from or to them is missing, and the real crystal can absorb light below these onsets.", "Spin–orbit coupling, which is left out, narrows the band gap by an estimated 0.06 eV, but hardly changes the least direct one.", "The onsets rest on HSE06's gap, which is too narrow in such halides, and leave out excitons, which lower a real edge and so take back part of that error. In our tests on five, that gap lay from 1.5 eV under the measured edge of absorption to 0.3 above it.", "In our tests on five halides of Tl or Pb, HSE06's gap with the coupling was 0.4 to 1.0 eV narrower than the measured one.", "The remaining notes are on the crystal's structure and ground state.", "Nd is calculated as trivalent, with its 4f electrons held in the core, so their moment and levels are left out. Its PAW file is pslibrary's, regenerated with an added f projector that was set by agreement with VASP.", "The gap in r²SCAN+rVV10 is usually too narrow, but the 4f levels that are left out, above all Pr's and Tb's, can really lie inside a wide gap, and make the real one narrower still.", "The ground state's values with spin–orbit coupling are our DFT code's without it, plus the changes that VASP finds in r²SCAN, since our DFT code can't add it with our PAW files that hold 4f electrons in the core."], "structure": {"cell": {"a": 6.892, "c": 13.158}, "sites": [["Tl", "2b", 0, 0, 0], ["Nd", "2c", "1/3", "2/3", 0.25], ["Mg", "2d", "2/3", "1/3", 0.25], ["Cl", "12i", 0.0252, 0.388, 0.6372]], "relaxed_in": "r²SCAN+rVV10", "starting_structure": "a calculated one from the Alexandria database"}, "values": {"refractive_index_at_long_wavelengths": 1.77, "electronic_permittivity": 3.14, "refractive_index_at_589_nm": 1.81, "refractive_index_at_589_nm_by_polarisation": {"across c": 1.81, "along c": 1.8}, "birefringence_at_long_wavelengths": 0.018, "birefringence_at_589_nm": 0.019, "abbe_number": 32, "onset_of_direct_absorption_at_1_per_μm_eV": 5.37, "onset_above_band_gap_eV": 0.33, "onset_of_direct_absorption_at_10_per_μm_eV": 5.54, "direct_absorption_at_589_nm_per_μm": 0, "efficiency_of_an_ideal_solar_cell_0.5_μm_thick_by_direct_absorption_percent": 0.0}, "ground_state": {"method": "r²SCAN+rVV10", "program": "our DFT code", "energy_above_hull_meV_per_atom": 77, "magnetic_order_without_4f_moments": "none"}, "notes_on_the_results": {"notes": ["Every transition is moved up by 0.67 eV, which makes the least direct gap 5.05 eV, as in HSE06. That is also its band gap.", "The transition across r²SCAN+rVV10's least direct gap, at Γ, is weak: its Kane energy 2|p|²/m is 0.06 eV, as a mean over polarisations (0.00 across c and 0.17 along c). The first transition at that point whose mean Kane energy is 1 eV or more lies 0.86 eV higher.", "Direct absorption that is under 1 per μm, but can still matter in a thick piece, begins at the least direct gap of 5.05 eV.", "The polarisations' onsets lie close together: their spread, from where one reaches 1 per μm to where all do, is 0.08 eV.", "Up to 12 eV, the mean ε₂, smoothed by 0.1 eV, has 5 peaks, of which the lowest in energy and the most prominent are 1.7 at 5.7 eV, 5.6 at 6.7 eV, 3.6 at 8.1 eV and 3.5 at 9.0 eV."]}, "run_times": {"this_property": ["Our DFT code, HSE06 single point with band energies (18 atoms, 12 k-points, bands at 4 k-points): 2.1 min on 16 vCPUs (Intel Xeon).", "Our DFT code, r²SCAN+rVV10 single point with independent-particle optics (18 atoms, 48 k-points, 181 bands, k·p interpolation between the k-points): 3.1 min on 4 vCPUs (Intel Xeon).", "Our DFT code, r²SCAN+rVV10 single point with independent-particle optics (18 atoms, 48 k-points, 1 k-point for the optics, 56 empty bands): 53 s on 4 vCPUs (Intel Xeon).", "Together these used 49 vCPU-minutes."]}}